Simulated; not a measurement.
{"formula": "TiAs", "space_group": "P6_3/mmc", "property": "orbital make-up of the electronic states", "method": {"name": "r²SCAN, with Löwdin's projections of the states", "program": "our DFT code", "known_error": "In our tests on 61 crystals, our DFT code and VASP agreed within 0.05 eV on a centre and 1 point on a share nine times in ten, but another choice of orbitals often changes a share by 10 to 60% of itself, and typically moves a centre by 0.1 eV, or by 0.3 for an early metal's d and 0.7 for a metal's p."}, "notes": ["Our DFT code projects the states on free atoms' orbitals, made orthogonal by Löwdin's method, and our own script averages over energy, so counts and shares are approximate.", "A shell's centre is the mean energy of the middle 80% of its filled states, over all its element's atoms, and its marks are the means around their 10% and 90% points. Its count includes its share of the bonds, so a formally empty shell has one too.", "Energies are from the Fermi level, and states are counted down to −17 eV. A shell may have gaps between its marks, so its centre is a mean and needn't be a level. Weight in a distant band can pull a mark far out, and the centre too.", "Densities of states are of both spins, and are converged to about 5%, except beside narrow peaks and in dips. Those at the Fermi level are averaged over about 0.1 eV, so beside a steep edge they take in its tail.", "The rest of the states lies in shells that aren't named, such as most elements' outer s, or in no orbital, as between the atoms. Most metals' empty p shells aren't projected on, so their neighbours' counts and shares take in part of that weight."], "values": {"filled_shells": {"Ti 3d": {"electrons_per_atom": 2.9, "centre_eV": -2.51, "lower_mark_eV": -6.5, "upper_mark_eV": -0.3}, "As 4s": {"electrons_per_atom": 1.6, "centre_eV": -11.69, "lower_mark_eV": -12.7, "upper_mark_eV": -10.1}, "As 4p": {"electrons_per_atom": 3.9, "centre_eV": -3.77, "lower_mark_eV": -5.6, "upper_mark_eV": -2.2}}, "states_at_the_fermi_level_per_eV_per_atom": 0.47, "mean_states_per_eV_per_atom_in_ranges_from_the_fermi_level": {"−1.5 to 0 eV": 0.37, "−0.3 to 0 eV": 0.46, "0 to 0.3 eV": 0.47, "0 to 1.5 eV": 1.13}, "shares_at_the_fermi_level_percent": {"Ti 3d": 92, "As 4p": 4, "the rest": 4}, "states_at_the_fermi_level_per_eV_per_atom_of_its_element": {"Ti 3d": 0.86, "As 4s": 0.003, "As 4p": 0.035}}, "structure": {"cell": {"a": 3.642, "c": 12.029}, "sites": [["Ti", "4f", "1/3", "2/3", 0.6175], ["As", "2a", 0, 0, 0], ["As", "2c", "1/3", "2/3", 0.25]], "relaxed_in": "r²SCAN", "starting_structure": "a calculated one from the Materials Project"}, "ground_state": {"method": "r²SCAN", "program": "our DFT code", "energy_above_hull_meV_per_atom": 0, "magnetic_order": "none"}, "notes_on_the_results": {"notes": ["Within 1.5 eV of the Fermi level the density of states, per eV and atom and averaged over about 0.1 eV, is highest (1.96) at +1.20 eV. Within 1.5 eV of the Fermi level it is lowest (0.17) at −1.45 eV."]}, "run_times": {"this_property": ["Our DFT code, r²SCAN single point with density of states (8 atoms, 363 k-points, 2,646-point k-mesh for the density of states): 16 s on 4 vCPUs (AMD EPYC)."]}}